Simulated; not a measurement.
{"formula": "ScGeTe4", "space_group": "Cmc2_1", "property": "plasma frequency and Fermi velocity", "method": {"name": "r²SCAN+rVV10", "program": "The DFT code and BoltzTraP2 26.3.1", "known_error": "In our tests on 28 metals, its plasma frequencies missed the measured ones by 13% in the median and were mostly too high, most of all in the magnets Fe and FeSn, at 1.7 and 2.6 times the measured."}, "notes": ["BoltzTraP2 interpolated the bands from 327 irreducible k-points. The sums over the Fermi surface are at 300 K, without spin–orbit coupling. The plasma frequency is Drude's, unscreened. All electrons are taken to have one mean free path λ, which isn't calculated. Correlations that make electrons heavier are left out."], "structure": {"cell": {"a": 3.92, "b": 16.217, "c": 11.223}, "sites": [["Sc", "4a", 0, 0.158, 0], ["Ge", "4a", 0, 0.2724, 0.2126], ["Te", "4a", 0, 0.1163, 0.7419], ["Te", "4a", 0, 0.2145, 0.4358], ["Te", "4a", 0, 0.3994, 0.6977], ["Te", "4a", 0, 0.4813, 0.4872]], "relaxed_in": "r²SCAN+rVV10", "starting_structure": "a calculated one from the Alexandria database"}, "values": {"plasma_frequency_eV": 2.34, "rms_fermi_velocity_1e5_m_per_s": 4.72, "resistivity_times_mean_free_path_1e-16_ohm_m2": 44.0, "lowest_plasma_frequency_eV": 0.89, "highest_plasma_frequency_eV": 3.57, "resistivity_times_mean_free_path_along_best_axis_1e-16_ohm_m2": 20.1, "resistivity_times_mean_free_path_along_worst_axis_1e-16_ohm_m2": 211}, "ground_state": {"method": "r²SCAN+rVV10", "program": "dft", "energy_above_hull_meV_per_atom": 52, "magnetic_order": "none"}, "notes_on_the_results": {"notes": ["The plasma frequency is 3.57 eV along a, 1.71 along c and 0.89 along b, with a root mean square of 2.34. On their own k-mesh, these sums have 0.28 states per eV and atom at the Fermi level.", "The resistivity times λ is 20.1 × 10⁻¹⁶ Ω m² along a, 72.7 along c and 211 along b, with a harmonic mean of 44.0."]}, "run_times": {"this_property": ["r²SCAN+rVV10 single point with band energies, 5 runs (12 atoms, 144 k-points): from 20 s (bands at 54 k-points) to 54 s (bands at 320 k-points) on 16 vCPUs (AMD EPYC), summing to 3.4 min.", "BoltzTraP2, band interpolation and Boltzmann transport, 3 runs (12 atoms, 6 bands): from 2 s (133 irreducible k-points) to 3 s (327 irreducible k-points) on 4 vCPUs (Intel Xeon), summing to 8 s.", "Together these used 55 vCPU-minutes."]}}